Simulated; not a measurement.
{"formula": "Rb3YNb2O8", "space_group": "P-3m1", "property": "spin–orbit splittings at the band edges", "method": {"name": "r²SCAN with spin–orbit coupling", "program": "dft", "known_error": "In our tests on 11 semiconductors with no atom heavier than tellurium, r²SCAN's split-off energies were typically 5% under the measured ones (in Carrier and Wei, arXiv:cond-mat/0403409), while its gaps are usually too narrow, and its spin splittings have had only one test against measurement (Sakano et al., arXiv:1205.3005)."}, "notes": ["The bands, and so the gap, were made self-consistent with spin–orbit coupling, with no atom moved.", "The crystal has an inversion, which with time reversal keeps every level twofold, so no band's spins are split.", "The remaining notes are on the crystal's structure and ground state.", "In a wide-gap oxide of Ti, V, Nb, Ta, Mo or W, the gap in r²SCAN is typically 0 to 15% below the measured edge of absorption, by our tests."], "values": {"r²SCAN_gap_without_the_coupling_eV": 4.88, "r²SCAN_gap_with_the_coupling_eV": 4.85, "valence_top_at": "M", "conduction_bottom_at": "Γ", "valence_spin_splitting_meV": 0, "valence_spin_splitting_coefficient_α_eV_Å": 0, "conduction_spin_splitting_meV": 0, "conduction_spin_splitting_coefficient_α_eV_Å": 0}, "structure": {"cell": {"a": 6.19, "c": 7.898}, "sites": [["Rb", "1a", 0, 0, 0], ["Rb", "2d", "1/3", "2/3", 0.3184], ["Y", "1b", 0, 0, 0.5], ["Nb", "2d", "1/3", "2/3", 0.7557], ["O", "2d", "1/3", "2/3", 0.9822], ["O", "6i", 0.1701, 0.8299, 0.6709]], "relaxed_in": "r²SCAN", "starting_structure": "a calculated one from the Alexandria database"}, "ground_state": {"method": "r²SCAN", "program": "dft", "energy_above_hull_meV_per_atom": 0, "magnetic_order": "none"}, "notes_on_the_results": {"notes": ["Without the coupling, neither edge is a threefold level that lies clear of the other bands, so no split-off energy is given."]}, "run_times": {"this_property": ["r²SCAN+SOC single point with band energies (14 atoms, 36 k-points, with a search for the band edges over many further k-points): 7 s on 16 vCPUs (AMD EPYC)."]}}